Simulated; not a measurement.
{"formula": "C8H16Cl2N2OPtS", "space_group": "P-1", "property": "spin–orbit splittings at the band edges", "method": {"name": "r²SCAN with spin–orbit coupling", "program": "dft", "known_error": "In our tests on 11 semiconductors with no atom heavier than tellurium, r²SCAN's split-off energies were typically 5% under the measured ones (in Carrier and Wei, arXiv:cond-mat/0403409), while its gaps are usually too narrow, and its spin splittings have had only one test against measurement (Sakano et al., arXiv:1205.3005)."}, "notes": ["The bands, and so the gap, were made self-consistent with spin–orbit coupling, with no atom moved.", "The crystal has an inversion, which with time reversal keeps every level twofold, so no band's spins are split.", "Coordinates of k are in the reciprocal axes of the conventional cell.", "The remaining notes are on the crystal's structure and ground state.", "In a crystal of molecules, the gap in r²SCAN+rVV10 was typically 35 to 45% narrower than by G₀W₀ in our tests."], "structure": {"cell": {"a": 7.733, "b": 8.203, "c": 9.861, "alpha": 85.83, "beta": 86.23, "gamma": 83.37}, "sites": [["N", "2i", 0.2314, 0.2171, 0.2077], ["N", "2i", 0.2282, 0.0741, 0.4349], ["H", "2i", 0.0254, 0.3973, 0.1649], ["H", "2i", 0.0839, 0.6381, 0.506], ["H", "2i", 0.1239, 0.1084, 0.0507], ["H", "2i", 0.1649, 0.4449, 0.2895], ["H", "2i", 0.1425, 0.3878, 0.9163], ["H", "2i", 0.1688, 0.5603, 0.667], ["H", "2i", 0.2055, 0.6067, 0.0649], ["H", "2i", 0.2603, 0.4718, 0.5136], ["H", "2i", 0.2833, 0.7855, 0.315], ["H", "2i", 0.3184, 0.001, 0.112], ["H", "2i", 0.3457, 0.4561, 0.8673], ["H", "2i", 0.3601, 0.147, 0.8813], ["H", "2i", 0.3984, 0.4842, 0.1128], ["H", "2i", 0.4577, 0.6211, 0.3379], ["H", "2i", 0.4919, 0.2129, 0.0038], ["H", "2i", 0.4996, 0.8319, 0.3462], ["Pt", "2i", 0.2232, 0.9603, 0.617], ["C", "2i", 0.1613, 0.3921, 0.1916], ["C", "2i", 0.1988, 0.5834, 0.5585], ["C", "2i", 0.2267, 0.1415, 0.3272], ["C", "2i", 0.2533, 0.1227, 0.084], ["C", "2i", 0.2666, 0.4801, 0.08], ["C", "2i", 0.2747, 0.3903, 0.9493], ["C", "2i", 0.358, 0.2137, 0.9734], ["C", "2i", 0.4037, 0.7439, 0.3652], ["O", "2i", 0.489, 0.3485, 0.3893], ["S", "2i", 0.3544, 0.7277, 0.544], ["Cl", "2i", 0.0711, 0.1988, 0.7018], ["Cl", "2i", 0.2172, 0.834, 0.832]], "relaxed_in": "r²SCAN+rVV10", "starting_structure": "a measured one from the Crystallography Open Database"}, "values": {"r²SCAN_gap_without_the_coupling_eV": 3.01, "r²SCAN_gap_with_the_coupling_eV": 2.97, "valence_top_at": "near k = (0.5, −0.03, 0.47)", "conduction_bottom_at": "zone-boundary point k = (0, 0.5, 0)", "valence_spin_splitting_meV": 0, "valence_spin_splitting_coefficient_α_eV_Å": 0, "conduction_spin_splitting_meV": 0, "conduction_spin_splitting_coefficient_α_eV_Å": 0}, "ground_state": {"method": "r²SCAN+rVV10", "program": "dft", "energy_above_hull_meV_per_atom": 242, "magnetic_order": "none"}, "notes_on_the_results": {"notes": ["Without the coupling, neither edge is a threefold level that lies clear of the other bands, so no split-off energy is given."]}, "run_times": {"this_property": ["r²SCAN single point, 2 runs (62 atoms): 12 s (20 k-points) and 32 s (72 k-points) on 16 vCPUs (Intel Xeon).", "r²SCAN single point with band energies, 3 runs (62 atoms, 20 k-points): from 10 s (bands at 30 k-points) to 35 s (bands at 44 k-points) on 16 vCPUs, summing to 79 s.", "r²SCAN+SOC single point with band energies (62 atoms, 20 k-points, with a search for the band edges over many further k-points): 59 s on 16 vCPUs (Intel Xeon).", "Together these used 49 vCPU-minutes."]}}